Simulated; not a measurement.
{"material": "amorphous SiO₂/largely crystalline HfO₂ with an oxide layer of 75% U and 25% Te", "family": "dipole layers between amorphous silica and largely crystalline hafnia", "design": {"dopant": "Te", "codopant": "U", "share": 75}, "added_cations_1e14_per_cm2": {"Te": 1.81, "U": 5.44}, "method": "Learned potentials made this structure. NEP89 quenched the two films, and PET-MAD relaxed them, and then, with every mass set to 25 u, melted the middle of the stack at 5000 K, held it at 3200 K for 4.5 ps, cooled it to 1400 K in 9 ps and then to 100 K, and relaxed it. r²SCAN at 500 eV (PAW, Γ point, dipole correction) then relaxed it for up to 12 steps, towards 0.12 eV/Å. Atoms tagged 0 stayed where the potentials put them, and those tagged 2 moved as one body. The undoped stacks' and crystalline oxides' values were calculated beforehand in the DFT code, with the same PAW files. A threshold shift is the vacuum step of a blank, which is the same stack with a layer of HfO₂, less this stack's.", "check_against_measurements": "This method missed its check: for six elements, differences between mean shifts were 0.32 V off, where 0.25 was allowed and predicting no change gives 0.44. That supports a large change's direction, and not its size. The other quantities are unchecked. No measured shift was compared for Te. No measured shift was compared for U.", "limits": "There is no silicon channel, gate metal or fixed charge, and the layer was put at the interface by hand. The potentials have no explicit long-range electrostatics. PET-MAD's energies favour large dipoles more than r²SCAN's do, so it probably exaggerates differences between layers. The slab's free faces can set its gap. The melt's height is fixed by an assumed volume for each oxide, which the added thickness mostly repeats.", "note": "This is one small glass. Its step scatters from glass to glass by 0.6 to 1.2 V, depending on the layer, so only the mean of many is a prediction. A state's shares are as the DFT code divides it among the atoms, and another division would give other shares.", "zero_of_the_shifts": "The blank only adds HfO₂ to HfO₂, which should shift nothing, yet its vacuum step lies 0.26 ± 0.05 V from that of the stack with no layer, for an unknown cause. So the zero of these shifts is unsure by about that much, and those from the blank were mostly more negative than the measured ones.", "threshold_shift_of_all_cells_V": {"mean": -0.305, "standard_error": 0.071, "cells": 121, "mean_from_the_stack_with_no_layer": -0.029}, "r2SCAN": {"vacuum_step_hafnia_less_silica_eV": -1.018, "slab_gap_eV": 1.117, "highest_filled_state_shares": {"Si": 0.0, "O": 0.76, "Hf": 0.03, "U": 0.03, "Te": 0.18}, "lowest_empty_state_shares": {"Si": 0.0, "O": 0.08, "Hf": 0.0, "U": 0.92, "Te": 0.0}, "threshold_shift_V": -0.823, "largest_force_left_eV_per_angstrom": 0.086, "dopants": {"Te": {"effective_coordination_number": 3.38, "oxygen_bond_angstrom": 1.942, "share_of_its_oxygens_on_Si": 0.0, "share_of_its_oxygens_on_Hf": 0.86}, "U": {"effective_coordination_number": 4.39, "oxygen_bond_angstrom": 2.004, "share_of_its_oxygens_on_Si": 0.25, "share_of_its_oxygens_on_Hf": 0.5}}, "Si_O_Si_bridges": 44, "oxygens_on_one_Si": 8, "O_O_bonds": 0}, "structure_from_the_learned_potentials": {"cell_angstrom": [10.5, 10.5, 31.0], "elements": "Si O O O O Si Si O O O Si O Si O O Si Si O Si Si O O O O O O O Si O O Si O O O O O O O Si O Si Si O O Si O Si O O O O Si O O O O Si O O O Si O O Si O O Si O O Si Si Si O O O O Hf O O Hf Hf O O O O O Hf O O O O O Hf O O O Hf O O O O O O Hf O O Hf Hf Hf O O O O O Hf O O Hf Hf Hf O O Hf O O Hf O O O O Hf Hf O O Hf O Hf O Hf Hf O Hf Hf O O O O O U O U U O U O O O O O U O O O O O U Te O O O Te O O O", "tags": "111110100100100011010101010011010011110010011010100100100001111001011011112111211211121112121122212211112122121221111112222221212122112222122222111111111111111111111111111111", "positions_angstrom": [[9.855, 3.844, 11.579], [6.299, 9.503, 12.67], [2.72, 8.542, 10.361], [8.866, 9.554, 12.741], [7.166, 2.431, 16.059], [1.683, 9.349, 6.207], [9.342, 6.515, 9.929], [3.358, 4.165, 8.802], [4.925, 0.256, 5.964], [0.598, 8.508, 11.911], [9.61, 0.079, 6.391], [5.833, 0.377, 8.431], [4.536, 2.449, 11.268], [0.012, 7.313, 9.083], [5.95, 8.423, 5.635], [5.747, 9.278, 8.701], [7.591, 2.061, 10.272], [3.658, 3.758, 11.759], [7.364, 8.308, 6.479], [7.568, 10.483, 12.479], [2.105, 6.207, 8.05], [5.53, 8.001, 14.744], [8.967, 1.576, 6.213], [9.582, 4.328, 13.104], [4.511, 8.769, 7.755], [5.387, 8.72, 10.155], [7.072, 8.589, 8.062], [4.584, 9.181, 6.161], [7.568, 0.567, 10.947], [4.461, 1.449, 12.543], [1.116, 0.447, 8.512], [6.063, 2.654, 10.644], [8.209, 4.13, 6.903], [3.106, 8.949, 5.483], [0.88, 3.212, 11.612], [4.334, 7.816, 12.307], [8.711, 2.826, 11.144], [4.121, 9.924, 14.124], [8.014, 2.541, 7.135], [8.266, 6.064, 8.803], [9.593, 8.151, 12.394], [0.682, 6.831, 7.678], [0.907, 7.991, 6.6], [2.42, 10.353, 12.218], [5.072, 8.769, 13.396], [1.533, 2.036, 8.497], [3.274, 0.623, 13.333], [8.243, 2.182, 8.707], [1.819, 5.335, 10.69], [2.145, 10.183, 7.518], [6.48, 2.259, 6.727], [1.656, 9.458, 11.144], [10.131, 0.107, 7.948], [10.202, 5.732, 7.022], [9.404, 1.022, 15.488], [7.892, 6.78, 6.31], [8.597, 5.654, 7.254], [3.987, 2.076, 7.537], [8.492, 9.428, 6.071], [8.823, 7.493, 11.099], [2.119, 4.267, 11.89], [3.984, 6.396, 9.918], [7.524, 7.271, 16.562], [5.31, 1.259, 7.168], [0.48, 10.253, 5.512], [3.613, 1.847, 10.074], [3.064, 2.584, 8.735], [1.029, 10.433, 10.03], [4.625, 3.373, 15.186], [2.675, 5.5, 9.37], [4.123, 7.814, 10.676], [7.745, 1.17, 15.251], [6.991, 10.285, 15.782], [7.422, 8.08, 21.836], [2.008, 9.294, 23.703], [7.225, 0.186, 21.92], [8.88, 6.716, 21.208], [7.212, 2.702, 21.341], [9.007, 9.294, 23.701], [3.78, 9.717, 19.957], [1.921, 6.676, 21.471], [3.758, 8.967, 25.515], [5.098, 8.385, 20.733], [0.533, 3.349, 15.402], [0.299, 5.323, 21.8], [2.004, 1.321, 23.501], [5.918, 6.549, 18.049], [2.097, 5.562, 19.783], [3.764, 5.585, 21.842], [5.507, 4.042, 23.701], [0.184, 2.615, 21.56], [9.008, 4.045, 23.705], [5.722, 6.553, 21.361], [0.191, 7.773, 21.53], [3.757, 1.274, 25.456], [0.256, 6.527, 25.466], [3.759, 10.406, 23.985], [2.013, 0.279, 19.852], [7.258, 6.525, 25.461], [2.009, 4.045, 23.7], [1.833, 5.028, 13.286], [7.034, 4.719, 18.137], [9.333, 2.883, 19.444], [5.612, 1.591, 21.444], [0.26, 3.716, 25.515], [7.325, 5.449, 21.903], [5.507, 7.821, 25.091], [0.256, 10.408, 23.986], [2.211, 6.018, 17.679], [7.256, 3.716, 25.517], [0.216, 0.084, 21.725], [0.256, 8.969, 25.514], [9.005, 1.322, 23.505], [3.718, 0.202, 21.835], [3.744, 4.108, 19.86], [3.67, 9.624, 17.874], [2.026, 2.964, 19.857], [8.862, 1.637, 21.282], [0.407, 4.112, 20.12], [9.007, 7.822, 25.092], [9.008, 6.573, 23.507], [3.759, 6.525, 25.463], [5.507, 2.57, 25.091], [5.505, 1.32, 23.505], [0.257, 1.275, 25.458], [2.003, 1.575, 21.367], [7.256, 8.967, 25.516], [10.461, 10.156, 18.195], [5.505, 6.568, 23.508], [2.379, 8.34, 20.495], [9.007, 2.57, 25.091], [2.006, 7.822, 25.095], [5.744, 5.501, 16.211], [0.495, 4.591, 18.022], [0.258, 5.16, 23.992], [5.508, 9.292, 23.699], [3.758, 5.159, 23.99], [7.258, 1.274, 25.462], [0.504, 9.307, 20.159], [7.258, 5.157, 23.989], [2.006, 6.573, 23.51], [2.007, 2.57, 25.087], [7.259, 10.408, 23.988], [3.757, 3.716, 25.515], [7.081, 7.007, 19.738], [5.044, 5.622, 19.671], [9.567, 7.153, 13.681], [5.543, 0.32, 19.856], [0.861, 1.412, 16.01], [9.11, 8.41, 19.839], [7.208, 9.266, 20.142], [0.188, 5.268, 14.555], [5.203, 2.923, 18.783], [5.186, 3.3, 16.87], [9.792, 5.121, 10.598], [2.281, 1.373, 14.313], [6.796, 5.672, 13.387], [1.17, 9.701, 15.871], [1.344, 6.298, 15.847], [5.144, 9.701, 16.599], [4.856, 1.072, 16.635], [9.016, 5.32, 15.626], [3.973, 7.003, 17.604], [8.391, 0.343, 19.766], [1.067, 7.772, 18.233], [7.181, 6.431, 14.947], [8.891, 4.224, 18.038], [2.253, 1.738, 17.079], [9.254, 5.436, 19.607], [6.197, 8.755, 18.12], [10.484, 8.726, 16.978], [3.406, 4.359, 17.773], [7.56, 1.151, 13.615], [3.953, 2.744, 21.386]]}, "structure_after_r2SCAN": {"cell_angstrom": [10.5, 10.5, 31.0], "elements": "Si O O O O Si Si O O O Si O Si O O Si Si O Si Si O O O O O O O Si O O Si O O O O O O O Si O Si Si O O Si O Si O O O O Si O O O O Si O O O Si O O Si O O Si O O Si Si Si O O O O Hf O O Hf Hf O O O O O Hf O O O O O Hf O O O Hf O O O O O O Hf O O Hf Hf Hf O O O O O Hf O O Hf Hf Hf O O Hf O O Hf O O O O Hf Hf O O Hf O Hf O Hf Hf O Hf Hf O O O O O U O U U O U O O O O O U O O O O O U Te O O O Te O O O", "tags": "111110100100100011010101010011010011110010011010100100100001111001011011112111211211121112121122212211112122121221111112222221212122112222122222111111111111111111111111111111", "positions_angstrom": [[9.941, 3.841, 11.545], [6.361, 9.544, 12.572], [2.783, 8.569, 10.356], [8.937, 9.545, 12.69], [7.429, 2.49, 15.919], [1.683, 9.349, 6.207], [9.36, 6.488, 9.916], [3.358, 4.165, 8.802], [4.925, 0.256, 5.964], [0.676, 8.484, 11.887], [9.61, 0.079, 6.391], [5.833, 0.377, 8.431], [4.607, 2.433, 11.219], [0.012, 7.313, 9.083], [5.95, 8.423, 5.635], [5.747, 9.278, 8.701], [7.653, 2.077, 10.264], [3.743, 3.745, 11.711], [7.364, 8.308, 6.479], [7.656, 10.49, 12.414], [2.105, 6.207, 8.05], [5.74, 8.039, 14.637], [8.967, 1.576, 6.213], [9.734, 4.386, 13.064], [4.511, 8.769, 7.755], [5.424, 8.705, 10.151], [7.072, 8.589, 8.062], [4.584, 9.181, 6.161], [7.654, 0.568, 10.89], [4.558, 1.417, 12.477], [1.116, 0.447, 8.512], [6.126, 2.659, 10.613], [8.209, 4.13, 6.903], [3.106, 8.949, 5.483], [0.966, 3.193, 11.578], [4.403, 7.782, 12.282], [8.776, 2.827, 11.152], [4.209, 9.894, 14.049], [8.014, 2.541, 7.135], [8.266, 6.064, 8.803], [9.67, 8.15, 12.354], [0.682, 6.831, 7.678], [0.907, 7.991, 6.6], [2.431, 10.39, 12.217], [5.173, 8.763, 13.313], [1.533, 2.036, 8.497], [3.382, 0.612, 13.281], [8.243, 2.182, 8.707], [1.86, 5.352, 10.718], [2.145, 10.183, 7.518], [6.48, 2.259, 6.727], [1.708, 9.471, 11.133], [10.131, 0.107, 7.948], [10.202, 5.732, 7.022], [9.628, 1.042, 15.385], [7.892, 6.78, 6.31], [8.597, 5.654, 7.254], [3.987, 2.076, 7.537], [8.492, 9.428, 6.071], [8.869, 7.438, 11.119], [2.21, 4.236, 11.857], [4.001, 6.388, 9.896], [7.793, 7.41, 16.365], [5.31, 1.259, 7.168], [0.48, 10.253, 5.512], [3.645, 1.837, 10.055], [3.064, 2.584, 8.735], [1.042, 10.427, 10.029], [4.873, 3.446, 15.005], [2.675, 5.5, 9.37], [4.163, 7.797, 10.656], [7.982, 1.191, 15.15], [7.264, 10.32, 15.734], [7.884, 8.259, 21.635], [2.438, 9.465, 23.517], [7.652, 0.352, 21.719], [9.292, 6.851, 20.997], [7.641, 2.862, 21.163], [9.436, 9.465, 23.516], [4.198, 9.878, 19.854], [2.331, 6.84, 21.288], [4.188, 9.138, 25.33], [5.529, 8.557, 20.625], [0.703, 3.387, 15.348], [0.719, 5.503, 21.6], [2.433, 1.492, 23.316], [6.285, 6.646, 17.879], [2.508, 5.73, 19.584], [4.173, 5.745, 21.655], [5.937, 4.213, 23.516], [0.622, 2.806, 21.415], [9.438, 4.217, 23.519], [6.12, 6.7, 21.178], [0.592, 7.946, 21.3], [4.186, 1.446, 25.27], [0.686, 6.698, 25.281], [4.188, 10.578, 23.799], [2.42, 0.445, 19.701], [7.687, 6.697, 25.275], [2.438, 4.216, 23.514], [2.013, 4.991, 13.275], [7.403, 4.814, 18.026], [9.747, 3.009, 19.322], [6.036, 1.774, 21.266], [0.69, 3.887, 25.329], [7.742, 5.622, 21.713], [5.937, 7.992, 24.906], [0.686, 10.58, 23.8], [2.58, 6.164, 17.494], [7.686, 3.887, 25.331], [0.619, 0.257, 21.54], [0.686, 9.14, 25.329], [9.435, 1.493, 23.319], [4.147, 0.38, 21.66], [4.14, 4.247, 19.681], [3.984, 9.834, 17.779], [2.433, 3.13, 19.677], [9.309, 1.818, 21.13], [0.82, 4.279, 19.936], [9.436, 7.993, 24.907], [9.438, 6.744, 23.322], [4.188, 6.696, 25.278], [5.936, 2.741, 24.905], [5.934, 1.492, 23.32], [0.686, 1.446, 25.272], [2.418, 1.753, 21.199], [7.685, 9.138, 25.33], [10.886, 10.313, 17.947], [5.935, 6.74, 23.322], [2.785, 8.504, 20.313], [9.437, 2.741, 24.905], [2.436, 7.994, 24.91], [6.11, 5.528, 16.049], [0.879, 4.748, 17.842], [0.687, 5.332, 23.807], [5.938, 9.463, 23.514], [4.188, 5.33, 23.805], [7.688, 1.445, 25.277], [0.909, 9.485, 19.974], [7.688, 5.328, 23.804], [2.436, 6.744, 23.325], [2.437, 2.741, 24.902], [7.688, 10.579, 23.803], [4.187, 3.887, 25.33], [7.459, 7.13, 19.548], [5.383, 5.798, 19.482], [9.651, 7.19, 13.672], [5.964, 0.486, 19.676], [1.088, 1.441, 15.943], [9.508, 8.539, 19.578], [7.639, 9.452, 19.98], [0.4, 5.295, 14.51], [5.504, 3.004, 18.607], [5.474, 3.35, 16.674], [9.86, 5.08, 10.519], [2.469, 1.441, 14.286], [7.02, 5.743, 13.233], [1.425, 9.718, 15.63], [1.591, 6.414, 15.704], [5.378, 9.731, 16.455], [5.085, 1.112, 16.319], [9.286, 5.396, 15.605], [4.351, 7.188, 17.335], [8.886, 0.478, 19.605], [1.454, 7.925, 18.046], [7.45, 6.522, 14.766], [9.232, 4.296, 17.898], [2.466, 1.873, 16.996], [9.635, 5.552, 19.414], [6.456, 8.877, 17.977], [10.8, 8.799, 16.825], [3.798, 4.52, 17.556], [7.705, 1.17, 13.533], [4.368, 2.915, 21.214]]}, "run_times": ["melt and quench of 2 cells with the learned potential PET-MAD, 64 runs (174 atoms): 2,227 to 6,177 s each on 4 vCPUs (AMD EPYC, Intel Xeon).", "r²SCAN relaxation, 127 runs (174 atoms): 573 to 6,241 s each on 16 vCPUs (AMD EPYC, Intel Xeon).", "HSE06 single point, 4 runs (174 atoms): 844 to 1,177 s each on 16 vCPUs (AMD EPYC)."]}